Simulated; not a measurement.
{"formula": "Y2SiO5", "space_group": "Pnma", "property": "elastic stiffness", "method": {"name": "r²SCAN, from the stresses under strains of about 1% with the atoms relaxed, at 0 K", "program": "dft", "known_error": "In our tests of r²SCAN on semiconductors and insulators without moments, the bulk modulus was typically 6% from the measured one (167 crystals), and the shear modulus 4%, mostly too high (57)."}, "notes": ["The constants are the independent ones, in Voigt's notation, with x along a and y in the plane of a and b.", "The first three moduli are a polycrystal's, as Hill's means of Reuss's and Voigt's bounds, and they give the sound speeds and the Debye temperature. The hydrostatic bulk modulus is a single crystal's, in the limit of zero pressure. The minimum conductivity is Cahill's estimate of what vibrations alone would carry in the same solid fully disordered, at high temperature, and isn't the crystal's.", "An elastically stable crystal can still have unstable vibrations.", "The remaining notes are on the crystal's structure and ground state.", "The gap in r²SCAN is typically 20 to 30% too narrow, by our tests."], "caution": "The crystal's structure or ground state is in some doubt; see the notes after the results.", "structure": {"cell": {"a": 10.12, "b": 3.651, "c": 10.704}, "sites": [["Y", "4c", 0.0999, 0.25, 0.214], ["Y", "4c", 0.1395, 0.25, 0.5527], ["Si", "4c", 0.1827, 0.25, 0.8719], ["O", "4c", 0.0249, 0.25, 0.8436], ["O", "4c", 0.2228, 0.25, 0.0247], ["O", "4c", 0.2662, 0.25, 0.7342], ["O", "4c", 0.2772, 0.25, 0.3744], ["O", "4c", 0.4902, 0.25, 0.1055]], "relaxed_in": "r²SCAN", "starting_structure": "a calculated one from the Alexandria database"}, "values": {"bulk_modulus_GPa": 161, "shear_modulus_GPa": 82.4, "young_modulus_GPa": 211, "poisson_ratio": 0.28, "elastically_stable": true, "elastic_constants_GPa": {"C11": 240, "C12": 108, "C13": 109, "C22": 271, "C23": 134, "C33": 237, "C44": 110, "C55": 80.0, "C66": 101}, "density_g_per_cm3": 4.8, "hydrostatic_bulk_modulus_GPa": 160, "bulk_modulus_bounds_GPa": [160, 161], "shear_modulus_bounds_GPa": [80.2, 84.6], "universal_anisotropy_index": 0.28, "bulk_over_shear_modulus": 1.95, "young_moduli_along_x_y_z_GPa": [178, 183, 155], "linear_compressibilities_along_x_y_z_per_TPa": [2.45, 1.64, 2.16], "longitudinal_sound_speed_km_per_s": 7.5, "transverse_sound_speed_km_per_s": 4.14, "mean_sound_speed_km_per_s": 4.62, "debye_temperature_K": 594, "minimum_lattice_thermal_conductivity_W_per_m_K": 1.6}, "measured": ["Measured on Y2SiO5 (C2/c): Poisson's ratio 0.31 (polycrystal, impulse excitation).", "Measured on Y2SiO5 (X2, C2/c): Young's modulus 123 GPa (ceramic).", "Measured on Y2SiO5 (C2/c): Young's modulus 155 GPa (polycrystal, impulse excitation).", "Measured on Y2SiO5 (phase not stated): Young's modulus 123 GPa.", "Measured on Y2SiO5 (C2/c): bulk modulus 108 GPa (polycrystal, impulse excitation).", "Measured on Y2SiO5 (X2, C2/c): bulk modulus 108 GPa (ceramic).", "Measured on Y2SiO5 (monoclinic C2/c): density 4.44 g/cm³ (single crystal).", "Measured on Y2SiO5 (C2/c): density 4.54 g/cm³.", "Measured on Y2SiO5 (C2/c): density 4490 kg/m³, or 4.49 g/cm³ (I2/a setting).", "Measured on Y2SiO5 (X2, C2/c): shear modulus 47 GPa (ceramic)."], "ground_state": {"method": "r²SCAN", "program": "dft", "energy_above_hull_meV_per_atom": 80, "magnetic_order": "none"}, "notes_on_the_results": {"notes": ["The remaining notes are on the crystal's structure and ground state.", "The crystal lies 80 meV per atom above another structure of this formula, a measured one (COD 1542007) in space group C2/c."]}, "run_times": {"this_property": ["r²SCAN relaxation in a fixed cell for the elastic constants, 7 runs (32 atoms, 60 k-points): from 12 s (2 steps) to 47 s (6 steps) on 16 vCPUs (AMD EPYC), summing to 3.4 min."]}}